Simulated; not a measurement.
{"formula": "Li4Ca2MgSi2N6", "space_group": "C2/m", "property": "point defect", "of": {"defect": "Mg vacancy"}, "method": {"name": "DD-RSH-CAM supercell at one k-point, with the atoms held where r²SCAN left them after a search in PBEsol, and corrected for its size", "program": "VASP 6.6.1, with our DFT code for the band gap and the permittivities, and pydefect 0.10.1 for the correction"}, "notes": ["Charges from +2 to −2 were calculated, in a supercell of 90 atoms whose images lie 9.8 Å apart. There, at one mean-value k-point, away from Γ, VASP relaxed 18 defect structures with PBEsol, and then, with r²SCAN, the best at each charge that the defect held. A relaxation stops, often at its first step in the second functional, once it is predicted to gain under 4 meV more in the first or 8 meV in the second, and that gain is counted. One that runs out of steps may have up to 50 meV left. The size correction (after Kumagai and Oba) uses a static permittivity of 10 to 31 by axis.", "The remaining notes are on the crystal's structure and ground state.", "The gap in r²SCAN is typically 20 to 30% too narrow, by our tests."], "caution": "Some of these results are doubtful; see the notes after them.", "values": {"stable_charges": null, "transition_levels": null}, "structure": {"cell": {"a": 5.876, "b": 9.774, "c": 5.597, "beta": 94.88}, "sites": [["Li", "8j", 0.1611, 0.1711, 0.6244], ["Ca", "4g", 0, 0.3221, 0], ["Mg", "2a", 0, 0, 0], ["Si", "4i", 0.3213, 0, 0.3674], ["N", "4i", 0.378, 0, 0.6873], ["N", "8j", 0.1776, 0.1442, 0.2521]], "relaxed_in": "r²SCAN", "starting_structure": "a calculated one from the Materials Project"}, "ground_state": {"method": "r²SCAN", "program": "our DFT code", "energy_above_hull_meV_per_atom": 0, "magnetic_order": "none"}, "notes_on_the_results": {"notes": ["VASP then ran DD-RSH-CAM on six of the defect's structures and on the perfect cell, with the atoms held. Those are the states that were stable in r²SCAN or might become so, and the hybrid hasn't tested any other charge. The valence-band top is the perfect cell's highest level, moved by r²SCAN's step from its k-point to the true top, and the gap of 5.5 eV is DD-RSH-CAM's by our DFT code. DD-RSH-CAM's share of exact exchange falls from 100% at short range to 22% at long range, which is the inverse of the crystal's electronic permittivity, and is half way between at 0.4 Å.", "Its levels in DD-RSH-CAM aren't settled, since not every run finished soundly.", "Counting from the valence-band top, the study from r²SCAN's energies, in HSE06's gap of 4.6 eV, has (0/−1) unsettled at 0.63 eV; (−1/−2) at 1.57 eV. That puts (−1/−2) 3.02 eV below HSE06's conduction-band bottom. That study's energy at a charge of −1 isn't plain r²SCAN's, whose self-interaction tends to spread a carrier. The trapped hole's energy is taken from its orbital, as calculated in the same structure without that carrier.", "These further numbers aren't settled. By DD-RSH-CAM's own states, at +2, +1, −1 and −2, (+2/−1) lies 0.95 eV above the valence-band top, and (−1/−2) lies 1.87 eV above the valence-band top."], "on_the_method": {"known_error": "This sort of defect wasn't checked systematically, but donors' levels deeper than 0.1 eV were 0.4 eV from measured ones on average, and anion vacancies' 0.2 eV."}}, "run_times": {"this_property": ["Our DFT code, r²SCAN DFPT permittivity and Born charges with their ground state (15 atoms, 60 k-points, further k-points of its own for the field's response): 10 s on 16 vCPUs (AMD EPYC).", "Our DFT code, RPA@r²SCAN dielectric matrix at one q-point with its ground state (15 atoms, 3 k-points, 668 empty bands, 150 eV screening cutoff): 7 s on 16 vCPUs (AMD EPYC).", "Our DFT code, DD-RSH-CAM single point (15 atoms, 36 k-points): 26 s on 16 vCPUs (AMD EPYC).", "Our DFT code, DD-RSH-CAM's screened stand-in single point with band energies (15 atoms, 36 k-points, bands at 5 k-points): 42 s on 16 vCPUs (AMD EPYC).", "Our DFT code, r²SCAN single point (15 atoms, 60 k-points): 8 s on 4 vCPUs (AMD EPYC).", "Our DFT code, HSE06 single point with band energies (15 atoms, 36 k-points, bands at 5 k-points): 34 s on 16 vCPUs (AMD EPYC).", "Our DFT code, r²SCAN single point with band energies (15 atoms, 126 k-points, bands at 4 k-points): 12 s on 4 vCPUs (AMD EPYC).", "Our DFT code, r²SCAN DFPT Γ-point phonons, permittivity and Born charges with their ground state (15 atoms, 60 k-points, further k-points of its own for the field's response): 26 s on 16 vCPUs (AMD EPYC).", "Our DFT code, r²SCAN DFPT Γ-point phonons with their ground state (15 atoms, 240 k-points): 39 s on 16 vCPUs (AMD EPYC).", "pydefect, finite-size charge corrections, 26 runs: 2 to 6 s each on 4 vCPUs, summing to 64 s.", "Its runs, timed or not, include those on the perfect crystal, and the semilocal search for the defect's structures."]}}